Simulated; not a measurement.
{"formula": "Li4TiO4", "space_group": "Cmcm", "property": "orbital make-up of the electronic states", "method": {"name": "r²SCAN, with Löwdin's projections of the states", "program": "our DFT code", "known_error": "In our tests on 61 crystals, our DFT code and VASP agreed within 0.05 eV on a centre and 1 point on a share nine times in ten, but another choice of orbitals often changes a share by 10 to 60% of itself, and typically moves a centre by 0.1 eV, or by 0.3 for an early metal's d and 0.7 for a metal's p."}, "notes": ["Our DFT code projects the states on free atoms' orbitals, made orthogonal by Löwdin's method, and our own script averages over energy, so counts and shares are approximate.", "A shell's centre is the mean energy of the middle 80% of its filled states, over all its element's atoms, and its marks are the means around their 10% and 90% points. Its count includes its share of the bonds, so a formally empty shell has one too.", "What a shell has below the lowest energy that is counted, as in the 2s bands of N, O and F, is left out, so its count can be short.", "Energies are from the valence-band top, and states are counted down to −12 eV. A shell may have gaps between its marks, so its centre is a mean and needn't be a level. Weight in a distant band can pull a mark far out, and the centre too.", "The shares of the highest filled and the lowest empty state are means over any states that are degenerate with them. Those within 0.3 eV can differ, since a flatter band nearby can outweigh that state.", "The rest of the states lies in shells that aren't named, such as most elements' outer s, or in no orbital, as between the atoms. Most metals' empty p shells aren't projected on, so their neighbours' counts and shares take in part of that weight.", "The remaining notes are on the crystal's structure and ground state.", "In a wide-gap oxide of Ti, V, Nb, Ta, Mo or W, the gap in r²SCAN is typically 0 to 15% below the measured edge of absorption, by our tests."], "caution": "The crystal's structure or ground state is in some doubt; see the notes after the results.", "values": {"filled_shells": {"Ti 3d": {"electrons_per_atom": 2.1, "centre_eV": -2.06, "lower_mark_eV": -2.7, "upper_mark_eV": -1.2}, "O 2p": {"electrons_per_atom": 5.2, "centre_eV": -1.37, "lower_mark_eV": -2.6, "upper_mark_eV": -0.3}}, "shares_within_0.3_eV_of_the_valence_band_top_percent": {"O 2p": 97, "Ti 3d": 1, "the rest": 2}, "shares_within_0.3_eV_of_the_conduction_band_bottom_percent": {"Ti 3d": 77, "O 2p": 16, "the rest": 7}, "shares_of_the_highest_filled_state_percent": {"O 2p": 99, "the rest": 1}, "shares_of_the_lowest_empty_state_percent": {"Ti 3d": 78, "O 2p": 16, "the rest": 7}}, "structure": {"cell": {"a": 7.884, "b": 7.357, "c": 6.12}, "sites": [["Li", "8e", 0.1593, 0, 0], ["Li", "8g", 0.1456, 0.2682, 0.25], ["Ti", "4c", 0, 0.6589, 0.25], ["O", "8f", 0, 0.2031, 0.5016], ["O", "8g", 0.1982, 0.5308, 0.25]], "relaxed_in": "r²SCAN", "starting_structure": "a calculated one from the Materials Project"}, "ground_state": {"method": "r²SCAN", "program": "our DFT code", "energy_above_hull_meV_per_atom": 0, "magnetic_order": "none"}, "notes_on_the_results": {"notes": ["The remaining notes are on the crystal's structure and ground state.", "Learned potentials relaxed some other structures of this formula and put them higher, and DFT didn't calculate them, so one may still be lower."]}, "run_times": {"this_property": ["Our DFT code, r²SCAN single point with density of states (18 atoms, 100 k-points, 1,089-point k-mesh for the density of states): 14 s on 16 vCPUs (AMD EPYC)."]}}